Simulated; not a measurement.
{"formula": "Ti(SeO3)2", "space_group": "P2_1/c", "property": "point defect", "of": {"defect": "F on O's site", "site": ["O", "4e", 0.1003, 0.053, 0.7526]}, "method": {"name": "r²SCAN supercell at one k-point, searched from several starting structures in PBEsol, corrected for its size, and set against HSE06's band edges", "program": "VASP 6.6.1, with our DFT code for the band edges and the permittivity, and pydefect 0.10.1 for the correction", "known_error": "Twenty donors' levels were 0.15 eV from measured ones on average, but the seven deeper than 0.1 eV were 0.4 off and the worst 1.4; formation energies were 0.5 eV off for Schottky and Frenkel pairs, nearly all in halides, and a like calculation of neutral oxygen vacancies was 0.8 eV off."}, "notes": ["Charges from +1 to −1 were calculated, in a supercell of 54 atoms whose images lie 9.6 Å apart. There, at one mean-value k-point, away from Γ, VASP relaxed twelve defect structures with PBEsol, and then, with r²SCAN, the best at each charge that the defect held. A relaxation stops, often at its first step in the second functional, once it is predicted to gain under 4 meV more in the first or 8 meV in the second, and that gain is counted. One that runs out of steps may have up to 50 meV left. The size correction (after Kumagai and Oba) uses a static permittivity of 20 to 33 by axis. Of three sites it is on the one that is lowest at a charge of +1, by 0.17 and 0.18 eV in PBEsol. Its other charges were started only there, and on another site its levels may differ.", "The remaining notes are on the crystal's structure and ground state.", "The gap in r²SCAN is typically 20 to 30% too narrow, by our tests."], "caution": "Some of these results are doubtful; see the notes after them.", "structure": {"cell": {"a": 4.772, "b": 8.333, "c": 6.846, "beta": 110.92}, "sites": [["Ti", "2a", 0, 0, 0], ["Se", "4e", 0.3655, 0.1419, 0.6786], ["O", "4e", 0.1003, 0.053, 0.7526], ["O", "4e", 0.26, 0.1615, 0.1715], ["O", "4e", 0.3342, 0.6538, 0.5931]], "relaxed_in": "r²SCAN", "starting_structure": "a measured one from the Crystallography Open Database"}, "values": {"host_band_gap_eV": 4.03, "stable_charges": [1, 0, -1], "transition_levels": [{"charges": "+1/0", "above_valence_band_eV": 2.83, "below_conduction_band_eV": 1.2}, {"charges": "0/-1", "above_valence_band_eV": 3.01, "below_conduction_band_eV": 1.02}], "formation_energy_with_fermi_level_at_valence_band_top_eV": {"+1": -1.89, "0": 0.94, "-1": 3.94}, "formation_energy_with_fermi_level_in_mid_gap_eV": 0.13, "growth_for_these_energies": {"favours_the_defect": "most", "chemical_potentials_from_elements_at_0_K_eV": {"F": -2.54, "O": -1.1}, "in_equilibrium_with": ["O₂ gas at 1000 K and 1 bar", "elemental Se", "solid TiSeO₃F₂ (structure by analogy)"]}, "unpaired_electrons": {"+1": 0, "0": 1, "-1": 0}, "capture_of_a_carrier": {"charge_before": 0, "captures": "hole", "zero_phonon_line_eV": 2.83, "relaxation_energy_eV": 1.49, "mean_phonon_energy_meV": 50, "huang_rhys_factor": null, "classical_barrier_to_nonradiative_capture_eV": 0.3, "emission_peak_if_radiative_eV": 1.34, "emission_width_at_300_K_eV": 0.74}}, "ground_state": {"method": "r²SCAN", "program": "our DFT code", "energy_above_hull_meV_per_atom": 0, "magnetic_order": "none"}, "notes_on_the_results": {"notes": ["Aligned by the mean electrostatic potential, HSE06's valence-band top lies 0.60 eV below r²SCAN's, and its conduction-band bottom 0.51 eV above r²SCAN's, whose gap is 2.92 eV with the supercell's settings. Unless it is said below, a deep level stays put while those edges move, so its depth changes by that edge's shift.", "At a charge of +1, it has 1 Se at 1.90 Å and 1 Ti at 2.25 Å, where O had 1 Se at 1.69 Å and 1 Ti at 1.97 Å. At a charge of 0, with one unpaired electron and 55% of the atoms' spin on one Se, it has 1 Ti at 1.84 Å, where O had 1 Se at 1.69 Å and 1 Ti at 1.97 Å, and lies 0.3 Å off the site, and one Se atom has moved 0.7 Å away from the defect's site. At a charge of −1, it has 1 Ti at 1.81 Å, where O had 1 Se at 1.69 Å and 1 Ti at 1.97 Å, and lies 0.3 Å off the site, and one Se atom has moved 1.4 Å away from the defect's site.", "At a charge of 0 the defect can capture a hole from the valence-band top, which frees 2.83 eV. The atoms then move, by 7.2 amu^½ Å in mass-weighted distance, and give 1.49 eV to phonons, so the emission peaks at 1.34 eV. Of that relaxation, 0.33 eV is the correction for the cell's size, mostly for the ions' polarisation beyond it. The motion and its forces are only those within the cell. By the forces that set off that motion, the phonons' mean energy is 50 meV, and so the Huang–Rhys factor is 30. That makes the band 0.65 eV wide at half its height in the cold, and 0.74 eV at 300 K. The two states' parabolas cross 0.30 eV up, which is the classical barrier to capture without light. Any error in HSE06's gap passes into these energies. Stiff modes rule the phonons' mean energy, and far softer ones the atoms' motion, so that Huang–Rhys factor can't be trusted. The hole is taken from its band's edge, though by this method it first traps itself in this crystal, by 0.75 eV, which would lower the zero-phonon line by as much. In our tests in GaN, this method's emission peaks were 0.15 to 0.9 eV too low.", "F₂ and O₂ are taken as no richer than at 1000 K and 1 bar, and all else is at 0 K. With the Fermi level less than 1.89 eV above the valence-band top, or less than 0.08 eV below the conduction-band bottom, its energy is below zero, so it would form until it had pushed the Fermi level back.", "The charge 0 is stable by only 0.09 eV, which is within this method's error, so it may not be stable at all. Only the nearest neighbours are listed, so longer bonds may be left out. In such a compound of Ti, HSE06's gap may be too wide as well as too narrow, and the levels' depths err with it. The edges' error also passes into the formation energies of charged states, and of those with a shallow or localised carrier."]}, "run_times": {"this_property": ["Our DFT code, r²SCAN single point (18 atoms, 40 k-points): 12 s on 4 vCPUs (AMD EPYC).", "Our DFT code, HSE06 single point with band energies (18 atoms, 40 k-points, bands at 5 k-points): 81 s on 16 vCPUs (AMD EPYC).", "Our DFT code, r²SCAN single point with band energies (18 atoms, 90 k-points, bands at 4 k-points): 23 s on 4 vCPUs (Intel Xeon).", "Our DFT code, r²SCAN DFPT Γ-point phonons, permittivity and Born charges with their ground state (18 atoms, 60 k-points, further k-points of its own for the field's response): 32 s on 16 vCPUs (AMD EPYC).", "pydefect, finite-size charge corrections, 13 runs: 2 to 4 s each on 4 vCPUs (Intel Xeon), summing to 29 s.", "Its runs, timed or not, include those on the perfect crystal, and any on an element, but not those behind its hull of competing phases."]}}